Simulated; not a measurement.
{"formula": "PbV2O6", "space_group": "C2/m", "property": "Seebeck coefficient against doping and temperature", "of": {"carriers": "electrons"}, "method": {"name": "Boltzmann equation at a constant relaxation time, on r²SCAN's bands with spin–orbit coupling and without rVV10", "program": "The DFT code and BoltzTraP2 26.3.1", "known_error": "In our only tests with gaps over 1 eV in r²SCAN, on three oxides and TiCoSb, whose gaps reach 2.2 eV, it fell short of all 14 measured coefficients, typically by a third. Our checks add no k-points between the lines that a note describes, so a value can occasionally be off by several times what they show, above all where many bands cross near an edge, as in a supercell."}, "notes": ["Each mass is that of one parabolic band with as many electrons and the same conductivity or Seebeck coefficient.", "The values without an axis are for grains of all orientations side by side. In so low a symmetry the axes are the conductivity's principal ones, which are found anew at each doping and temperature.", "While one sign of carrier conducts, the coefficient depends on how the relaxation time changes with energy, and not on its length. The second set of values has scattering in proportion to the density of states, which in doped crystals missed measurements by more, nearly always falling short, and sometimes had the wrong sign.", "Doping only moves the Fermi level in the static crystal's bands, which is crude at 10²¹ per cm³. Phonon drag and polarons are left out, and whether the crystal can be so doped or so heated isn't calculated.", "The remaining notes are on the crystal's structure and ground state.", "In our tests on thirteen oxides of pentavalent V, the gap in r²SCAN was from 13% narrower than the measured one to 30% wider, and more often wider."], "caution": "Some of these results are doubtful; see the notes after them.", "structure": {"cell": {"a": 15.473, "b": 3.656, "c": 9.349, "beta": 111.14}, "sites": [["Pb", "4i", 0.1243, 0, 0.2201], ["V", "4i", 0.1645, 0, 0.6324], ["V", "4i", 0.395, 0, 0.1535], ["O", "4i", 0.0934, 0, 0.4549], ["O", "4i", 0.11, 0, 0.7928], ["O", "4i", 0.2735, 0, 0.6345], ["O", "4i", 0.3332, 0, 0.3057], ["O", "4i", 0.3325, 0, 0.9711], ["O", "4i", 0.4934, 0, 0.83]], "relaxed_in": "r²SCAN+rVV10", "starting_structure": "a calculated one from the Materials Project"}, "values": {"net_doping_per_cm3": [1e+18, 1e+19, 1e+20, 1e+21], "seebeck_coefficient_microvolt_per_K": {"300 K": [-806, -608, -410, -211], "600 K": [-845, -646, -448, -247], "900 K": [-861, -663, -464, -264]}, "seebeck_coefficient_with_scattering_by_density_of_states_microvolt_per_K": {"300 K": [-808, -610, -411, -212], "600 K": [-847, -648, -450, -249], "900 K": [-862, -663, -464, -264]}, "seebeck_coefficient_by_axis_microvolt_per_K": {"best conducting": {"300 K": [-815, -616, -418, -218], "600 K": [-847, -649, -450, -249], "900 K": [-861, -663, -464, -263]}, "second": {"300 K": [-809, -611, -412, -211], "600 K": [-848, -650, -451, -251], "900 K": [-868, -670, -471, -271]}, "third": {"300 K": [-751, -552, -354, -155], "600 K": [-810, -612, -413, -216], "900 K": [-846, -648, -450, -252]}}, "conductivity_over_relaxation_time_1e18_per_ohm_m_s": {"300 K": [0.0029, 0.029, 0.29, 2.9], "600 K": [0.0027, 0.027, 0.27, 2.6], "900 K": [0.0023, 0.023, 0.23, 2.2]}, "conductivity_over_relaxation_time_by_axis_1e18_per_ohm_m_s": {"best conducting": {"300 K": [0.0063, 0.063, 0.63, 6.4], "600 K": [0.006, 0.06, 0.6, 5.9], "900 K": [0.0051, 0.051, 0.51, 5.0]}, "second": {"300 K": [0.0015, 0.015, 0.15, 1.5], "600 K": [0.0014, 0.014, 0.14, 1.4], "900 K": [0.0012, 0.012, 0.12, 1.2]}, "third": {"300 K": [0.001, 0.01, 0.1, 0.85], "600 K": [0.00063, 0.0063, 0.062, 0.57], "900 K": [0.00048, 0.0048, 0.048, 0.45]}}, "fermi_level_above_the_conduction_band_bottom_eV": {"300 K": [-0.19, -0.13, -0.07, 0.0], "600 K": [-0.42, -0.3, -0.18, -0.05], "900 K": [-0.66, -0.48, -0.3, -0.11]}, "conductivity_mass_in_electron_masses": {"300 K": [9.6, 9.6, 9.6, 9.7], "600 K": [11, 11, 11, 11], "900 K": [12, 12, 12, 13]}, "seebeck_mass_in_electron_masses": {"300 K": [11, 11, 11, 11], "600 K": [7.6, 7.6, 7.5, 7.1], "900 K": [5.8, 5.8, 5.7, 5.5]}, "highest_power_factor_over_relaxation_time_1e10_W_per_m_K2_s": {"300 K": 13, "600 K": 16, "900 K": 15}, "doping_at_that_power_factor_per_cm3": {"300 K": 1e+21, "600 K": 1e+21, "900 K": 1e+21}, "seebeck_coefficient_at_that_power_factor_microvolt_per_K": {"300 K": -211, "600 K": -247, "900 K": -264}, "gap_of_these_bands_eV": 2.34}, "ground_state": {"method": "r²SCAN+rVV10", "program": "dft", "energy_above_hull_meV_per_atom": 12, "magnetic_order": "none"}, "notes_on_the_results": {"notes": ["The electrons are so heavy that they may hop rather than move in bands, which the calculation assumes.", "The bands have a gap of 2.34 eV, against a gap of 2.38 eV without spin–orbit coupling.", "Within 0.3 eV of their bottom, the conduction bands have minima at the zone-boundary point k = (0.5, 0.5, −0.5) (one valley), at the zone-boundary point k = (0, 0, 0.5) (one valley), at a point near k = (0.99, 0.44, −0.5) (2 valleys, 0.03 eV higher), at Γ (one valley, 0.13 eV higher) and further off at other points. Here k is in the reciprocal axes of the conventional cell. Valleys with a barrier of under 15 meV between them count as one. Where two bands cross, the interpolation can make the crossing look like a valley.", "The sums count the calculated bands' states within 1.2 eV of the band edges, with BoltzTraP2's limit on the Fermi function's argument (fd._FD_XMAX) set to 60. For the second set, our script finds the mean squared velocity at each energy in bins of 0.005 meV, on up to eight randomly shifted k-meshes.", "BoltzTraP2 interpolated the bands from 1,736 k-points that symmetry leaves distinct, and misses further points near the edges by about 1 meV. The crystal's lattice planes lie up to 8.7 Å apart, so each k-point near a band edge was put on a line of 16 across the zone, at right angles to those planes. As a check, the sums were repeated with lines of half as many, and with a Fourier series that is smoother from one line to the next, each time with other random shifts. That changes the given tables of Seebeck coefficients and conductivities by 1% or less, with a coefficient's size taken as at least 86 μV/K and at most 500.", "The highest power factor is sought among the dopings of 10¹⁷ to 10²¹ per cm³ that give the coefficient the carriers' own sign, and leave the Fermi level within 0.5 eV of the gap. At 300, 600 and 900 K it is still rising at one of those limits.", "The remaining notes are on the crystal's structure and ground state.", "The crystal lies 12 meV per atom above another structure of this formula, one built by analogy with a form of PbNb₂O₆, in space group R-3."]}, "run_times": {"this_property": ["r²SCAN single point (18 atoms, 60 k-points): 51 s on 4 vCPUs (Intel Xeon).", "r²SCAN single point (18 atoms, 180 k-points): 13 s on 16 vCPUs (Intel Xeon).", "r²SCAN single point with band energies, 2 runs (18 atoms, 60 k-points): 9 s (bands at 48 k-points) and 16 s (bands at 100 k-points) on 16 vCPUs (Intel Xeon).", "r²SCAN single point with band energies (18 atoms, 60 k-points, bands at 15 k-points): 18 s on 4 vCPUs (Intel Xeon).", "r²SCAN+SOC single point with band energies, 2 runs (18 atoms, 60 k-points): 30 s (bands at 56 k-points) and 47 s (bands at 158 k-points) on 16 vCPUs (AMD EPYC).", "r²SCAN+SOC single point with band energies, 7 runs (18 atoms, 60 k-points): from 63 s to 3.6 min (both of those: bands at 222 k-points) on 16 vCPUs (Intel Xeon), summing to 17 min.", "BoltzTraP2, band interpolation and Boltzmann transport, 3 runs (18 atoms, 15 bands): from 15 s (880 irreducible k-points) to 25 s (1,736 irreducible k-points) on 4 vCPUs (Intel Xeon), summing to 62 s.", "BoltzTraP2, band interpolation and search for valleys (18 atoms, 15 bands, 190 irreducible k-points): 2 s on 4 vCPUs (AMD EPYC).", "Together these used 5.1 vCPU-hours."]}}